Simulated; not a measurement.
{"formula": "SrBi2O4", "space_group": "C2/m", "property": "Seebeck coefficient against doping and temperature", "of": {"carriers": "holes"}, "method": {"name": "Boltzmann equation at a constant relaxation time, on r²SCAN's bands with spin–orbit coupling and without rVV10", "program": "The DFT code and BoltzTraP2 26.3.1", "known_error": "In our only tests with gaps over 1 eV in r²SCAN, on three oxides and TiCoSb, whose gaps reach 2.2 eV, it fell short of all 14 measured coefficients, typically by a third. Our checks add no k-points between the lines that a note describes, so a value can occasionally be off by several times what they show, above all where many bands cross near an edge, as in a supercell."}, "notes": ["Each mass is that of one parabolic band with as many holes and the same conductivity or Seebeck coefficient.", "The values without an axis are for grains of all orientations side by side. In so low a symmetry the axes are the conductivity's principal ones, which are found anew at each doping and temperature.", "While one sign of carrier conducts, the coefficient depends on how the relaxation time changes with energy, and not on its length. The second set of values has scattering in proportion to the density of states, which in doped crystals missed measurements by more, nearly always falling short, and sometimes had the wrong sign.", "Doping only moves the Fermi level in the static crystal's bands, which is crude at 10²¹ per cm³. Phonon drag and polarons are left out, and whether the crystal can be so doped or so heated isn't calculated.", "The remaining notes are on the crystal's structure and ground state.", "Without spin–orbit coupling, a wide gap in r²SCAN+rVV10 of an oxide of Bi is typically within about 10% of the measured edge of absorption.", "With spin–orbit coupling a gap in r²SCAN+rVV10 is usually too narrow, so it needn't be nearer the real one than the gap without."], "caution": "Some of these results are doubtful; see the notes after them.", "structure": {"cell": {"a": 19.22, "b": 4.328, "c": 5.991, "beta": 93.55}, "sites": [["Sr", "4i", 0.2349, 0, 0.2605], ["Bi", "4i", 0.101, 0, 0.812], ["Bi", "4i", 0.4248, 0, 0.7258], ["O", "4i", 0.0914, 0, 0.1713], ["O", "4i", 0.2056, 0, 0.8501], ["O", "4i", 0.3268, 0, 0.5764], ["O", "4i", 0.4057, 0, 0.074]], "relaxed_in": "r²SCAN+rVV10", "starting_structure": "a calculated one from the Materials Project"}, "values": {"net_doping_per_cm3": [1e+18, 1e+19, 1e+20, 1e+21], "seebeck_coefficient_microvolt_per_K": {"300 K": [686, 488, 292, 117], "600 K": [757, 558, 360, 165], "900 K": [789, 590, 392, 194]}, "seebeck_coefficient_with_scattering_by_density_of_states_microvolt_per_K": {"300 K": [631, 433, 238, 62], "600 K": [713, 515, 318, 130], "900 K": [758, 560, 362, 168]}, "seebeck_coefficient_by_axis_microvolt_per_K": {"best conducting": {"300 K": [678, 480, 284, 108], "600 K": [749, 551, 353, 158], "900 K": [778, 580, 381, 182]}, "second": {"300 K": [697, 499, 304, 126], "600 K": [765, 566, 368, 172], "900 K": [801, 603, 404, 207]}, "third": {"300 K": [730, 532, 341, 158], "600 K": [791, 592, 394, 192], "900 K": [819, 620, 422, 222]}}, "conductivity_over_relaxation_time_1e18_per_ohm_m_s": {"300 K": [0.013, 0.13, 1.2, 11], "600 K": [0.0093, 0.092, 0.91, 8.1], "900 K": [0.0069, 0.069, 0.69, 6.2]}, "conductivity_over_relaxation_time_by_axis_1e18_per_ohm_m_s": {"best conducting": {"300 K": [0.024, 0.24, 2.3, 19], "600 K": [0.016, 0.16, 1.6, 14], "900 K": [0.012, 0.12, 1.2, 10]}, "second": {"300 K": [0.013, 0.13, 1.3, 12], "600 K": [0.01, 0.1, 1.0, 9.1], "900 K": [0.0079, 0.079, 0.79, 7.2]}, "third": {"300 K": [0.0012, 0.012, 0.12, 1.5], "600 K": [0.0013, 0.013, 0.13, 1.2], "900 K": [0.0011, 0.011, 0.11, 1.0]}}, "fermi_level_below_the_valence_band_top_eV": {"300 K": [-0.14, -0.08, -0.02, 0.07], "600 K": [-0.35, -0.23, -0.11, 0.03], "900 K": [-0.57, -0.39, -0.21, -0.02]}, "conductivity_mass_in_electron_masses": {"300 K": [2.2, 2.2, 2.3, 2.6], "600 K": [3.0, 3.0, 3.1, 3.5], "900 K": [4.1, 4.1, 4.1, 4.5]}, "seebeck_mass_in_electron_masses": {"300 K": [4.5, 4.5, 4.5, 4.4], "600 K": [3.8, 3.8, 3.8, 3.5], "900 K": [3.3, 3.3, 3.3, 3.0]}, "highest_power_factor_over_relaxation_time_1e10_W_per_m_K2_s": {"300 K": 16, "600 K": 22, "900 K": 23}, "doping_at_that_power_factor_per_cm3": {"300 K": 6e+20, "600 K": 8e+20, "900 K": 1e+21}, "seebeck_coefficient_at_that_power_factor_microvolt_per_K": {"300 K": 157, "600 K": 187, "900 K": 194}, "gap_of_these_bands_eV": 2.93}, "ground_state": {"method": "r²SCAN+rVV10", "program": "dft", "energy_above_hull_meV_per_atom": 0, "magnetic_order": "none"}, "notes_on_the_results": {"notes": ["The bands have a gap of 2.93 eV, against a gap of 3.10 eV without spin–orbit coupling.", "Within 0.3 eV of their top, the valence bands have maxima at Γ (one valley), at a point near k = (0, 0.38, 0.5) (2 valleys, 0.07 eV lower), at the zone-boundary point k = (1, 0, 0) (one valley, 0.20 eV lower) and at a point near k = (1, 0.36, 0) (2 valleys, 0.26 eV lower). Here k is in the reciprocal axes of the conventional cell. Valleys with a barrier of under 15 meV between them count as one. Where two bands cross, the interpolation can make the crossing look like a valley.", "The sums count the calculated bands' states within 1.2 eV of the band edges, with BoltzTraP2's limit on the Fermi function's argument (fd._FD_XMAX) set to 60. For the second set, our script finds the mean squared velocity at each energy in bins of 0.005 meV, on up to eight randomly shifted k-meshes.", "BoltzTraP2 interpolated the bands from 1,496 k-points that symmetry leaves distinct, and misses further points near the edges by about 1 meV. The crystal's lattice planes lie up to 9.6 Å apart, so each k-point near a band edge was put on a line of 16 across the zone, at right angles to those planes. As a check, the sums were repeated with lines of half as many, and with a Fourier series that is smoother from one line to the next, each time with other random shifts. That changes the given tables of Seebeck coefficients and conductivities by 2% or less, with a coefficient's size taken as at least 86 μV/K and at most 500.", "The highest power factor is sought among the dopings of 10¹⁷ to 10²¹ per cm³ that give the coefficient the carriers' own sign, and leave the Fermi level within 0.5 eV of the gap. At 900 K it is still rising at one of those limits."]}, "run_times": {"this_property": ["r²SCAN single point, 2 runs (14 atoms): 5 s (36 k-points) and 12 s (160 k-points) on 4 vCPUs (AMD EPYC).", "r²SCAN single point with band energies (14 atoms, 36 k-points, bands at 94 k-points): 14 s on 16 vCPUs (Intel Xeon).", "r²SCAN single point with band energies, 2 runs (14 atoms, 36 k-points): 10 s (bands at 32 k-points) and 10 s (bands at 30 k-points) on 4 vCPUs (AMD EPYC).", "r²SCAN+SOC single point with band energies, 8 runs (14 atoms, 36 k-points): from 89 s (bands at 51 k-points) to 7.6 min (bands at 220 k-points) on 16 vCPUs, summing to 38 min.", "BoltzTraP2, band interpolation and Boltzmann transport, 3 runs (14 atoms, 14 bands): from 16 s (756 irreducible k-points) to 23 s (1,496 irreducible k-points) on 4 vCPUs (AMD EPYC), summing to 58 s.", "BoltzTraP2, band interpolation and search for valleys (14 atoms, 14 bands, 405 irreducible k-points): 3 s on 4 vCPUs (Intel Xeon).", "Together these used 10 vCPU-hours."]}}